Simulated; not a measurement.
{"property": "formation energy and charge levels of a defect in a 2D semiconductor or insulator", "host": "monolayer MoTe₂ (2H)", "formula": "MoTe2", "defect": "vanadium (V) on a site of Mo beside N on a site of Te", "symbol": "V_Mo–N_Te", "series": ["Atoms on a site of Mo, beside N on a site of Te, in monolayer MoTe₂, with what is put in changing", "Monolayers with V on the site of a cation beside N on the site of an anion, with the host changing"], "method": "Plane-wave PAW DFT in our DFT code, on a free-standing monolayer that repeats only in its plane, with no symmetry and no vibrations. r²SCAN+rVV10 made 81 rough relaxations in a cell of 36 sites at one k-point, from different sites, remade bonds, random moves and net spins, and from the lowest neutral shapes among 120 relaxations in a learned potential. The search had no starts from the learned potential PET-MAD. In 3,051 other cases its starts gave a neutral form over 0.1 eV (4% of a typical gap) below the other first starts' in 1.0%, and such a form of another defect in 2.4%. That test covered only neutral states. r²SCAN+rVV10 relaxed the lowest few at each charge in the main cell of 108 sites at Γ, and HSE06, which has no dispersion here, relaxed the lowest few of those, and each charge's shape at the next. r²SCAN+rVV10 also tried HSE06's lowest. rev-vdW-DF2 relaxed only r²SCAN+rVV10's lowest, or failing that HSE06's. Each of these three functionals has its own lattice, which is held. Forces were brought under 0.025 eV/Å. The charges from −2 to +2 were tried. The screened hybrid is a single point on HSE06's structure. It is r²SCAN with a share of exact exchange that follows the sheet's calculated screening, from 5% at short range to 100% at long range. Spin–orbit coupling is only in the values that name it, which are single points with any moment along the normal. Each listed charge's lowest state in the main cell was tested by our DFT code's search for lower electronic states. A charged cell is corrected to a lone defect by our own form of the dielectric-slab correction (after Komsa and others, Phys. Rev. X 4, 031044), with r²SCAN+rVV10's static polarisabilities and the far atoms' potentials.", "lab_check_and_known_error": "This kind missed its lab check for levels, sites and ionisation energies, and passed it for the type of doping. The levels were measured by tunnelling in Mo and W dichalcogenides on substrates, while these sheets are free, and are themselves uncertain by 0.1 to 0.35 eV. With spin–orbit shifts added, HSE06's one-electron levels missed 21 measured depths by 0.30 eV on average (14% of the gap, against a mark of 10%), mostly by being shallower, and ordered 87% of clearly different pairs rightly. Its charge transition levels missed 12 by 0.29 eV (15%), the screened hybrid's by 0.27 (14%), and both ordered only 55% rightly. HSE06 had the measured type of doping in 24 of 26 cases, and the site, shape or spin in 10 of 14, some of them measured on thicker crystals, and two hosts' ionisation energies missed by 3% on average. Before doubtful measurements were set aside those were 25 of 29, 10 of 15 and, for three hosts, 6%. No formation energy was checked against a measurement. In r²SCAN+rVV10, and mostly in Mo and W dichalcogenides, a cell about twice as large moved formation energies and levels by 0.02 eV on average (under 1% of the mean energy or gap), though a shallow carrier's can move by 0.2. In that functional VASP repeated 49 formation energies to 0.02 eV on average (0.7% of their mean size), and 99 levels to under 0.01 eV (0.3% of the gap). In 59 cases from across this kind, a search with three times the starts found an HSE06 state that was over 0.1 eV lower (4% of a typical gap) at 10 of 195 charges, by up to 0.85 eV, though at none in a Mo or W dichalcogenide.", "definitions": "A defect counts as named while its guests stay near their sites and no other atom leaves its own by most of a bond. Other defects of the same atoms, such as swaps, weren't searched in full. Charge transition levels are thermodynamic, between the lowest shapes and spins found at each charge, and include the weakly screened energy of charging a sheet in vacuum. Of the band gaps, only the screened hybrid's and G₀W₀'s have that energy too, so a level just beyond another method's edge (a negative depth) can be inside a free sheet's gap. The screened hybrid's depths can be a few tenths of an eV too large, as its gap is mostly wider than G₀W₀'s and lacks spin–orbit coupling. A substrate or a dielectric would narrow the gap, and make donors and acceptors shallower. A carrier spreads over the cell if its mean weight on the outer half of the atoms is over 60% of that on all. A charge that is only such a carrier isn't counted, and a method that doesn't hold a charge has no value for its levels. A defect that is positive at mid-gap acts as a donor, and one that is negative as an acceptor, while a neutral one may still be a deep trap. There two charges are given where a level lies within 0.1 eV, and a neutral defect's spread carrier counts as given up. The screening length is 2π times the in-plane polarisability. One-electron levels are Kohn–Sham eigenvalues above that method's valence band, aligned by the far atoms with no charge correction. They're among the ten bands on either side of the last filled one, less those that spread over the cell. Without spin or spin–orbit coupling each holds two electrons. HSE06's solid reservoirs have r²SCAN+rVV10's cells, which are scaled to its own minimum unless they hold layers, chains or molecules. In a limit that is rich in one of the host's elements, the monolayer sets the other's, and no further compound is considered. A method in which the monolayer is unstable against its elements has no such limits. Heights count from the bent sheet, and nearest atoms are in Å from the defect's middle, with z along the normal. Moments are Hirshfeld's. A small v is a vacancy.", "notes": ["HSE06 suits metals poorly, so its formation energies that rest on metallic vanadium are less sure, though the levels don't rest on that. In HSE06, r²SCAN+rVV10 and rev-vdW-DF2 that metal has a cohesion of about 3.5, 4.9 and 5.6 eV an atom.", "V_Mo–N_Te(0) has opposed moments in HSE06, which favours them, so it may be a broken-symmetry stand-in for the true spin state. Its largest moment is 0.7 μB there, and 0.0 in r²SCAN+rVV10.", "V_Mo–N_Te(-1) has opposed moments in HSE06, which favours them, so it may be a broken-symmetry stand-in for the true spin state. Its largest moment is 0.7 μB there, and 0.3 in r²SCAN+rVV10.", "V_Mo–N_Te(-2) has opposed moments in HSE06, which favours them, so it may be a broken-symmetry stand-in for the true spin state. Its largest moment is 0.6 μB there, and 0.0 in r²SCAN+rVV10.", "In r²SCAN+rVV10 the level to the charge +2 lies well inside the valence band, and isn't listed.", "In r²SCAN+rVV10 the level to the charge +1 lies well inside the valence band, and isn't listed.", "In HSE06 and the screened hybrid the charge -2 is stable over less than 0.15 eV, which is within the method's error."], "host_values": {"lattice_constants_Å": {"HSE06": [3.512], "r²SCAN+rVV10": [3.54], "rev-vdW-DF2": [3.538]}, "bonds_in_HSE06_Å": {"Mo–Te": [2.7]}, "band_gap_eV": {"HSE06": 1.57, "screened hybrid": 1.9, "r²SCAN+rVV10": 1.17, "rev-vdW-DF2": 1.11, "r²SCAN+rVV10 with spin–orbit coupling": 1.04, "G₀W₀ from r²SCAN, on HSE06's structure": 1.67}, "valence_band_from_the_vacuum_eV": {"HSE06": -5.22, "screened hybrid": -5.4, "r²SCAN+rVV10": -5.08, "rev-vdW-DF2": -5.08, "r²SCAN+rVV10 with spin–orbit coupling": -4.95}, "static_screening_length_in_r²SCAN+rVV10_Å": 67.6, "carriers_trapped_by_the_perfect_sheet": {"about": "In the same cells and methods, the sheet with no defect was searched for a pair of holes or of electrons that traps itself, from joined atoms and broken bonds, and in HSE06 for a single carrier, from a few distortions. A positive depth means that they are lower trapped than in the band, and a negative one that the state is metastable. No barrier to trapping was calculated, and none of this was checked against a measurement.", "states": [{"carriers": "an electron", "structure_in_HSE06": "No bond is made or broken. The largest moment is 0.78 μB, on Mo.", "transition": "(0/-1)", "below_the_conduction_band_eV": {"HSE06": -0.06, "screened hybrid": 0.02}}, {"carriers": "two electrons", "structure_in_HSE06": "No bond is made or broken. The largest moment is 0.80 μB, on Mo.", "transition": "(0/-2)", "below_the_conduction_band_eV": {"HSE06": -0.33, "screened hybrid": -0.24}}]}, "formation_energy_eV_per_formula_unit": {"HSE06": -1.0, "r²SCAN+rVV10": -0.66, "rev-vdW-DF2": -0.53}}, "formation_energy_when_neutral_eV": {"from non-magnetic bcc V, N₂ gas, bcc Mo and solid Te (P3_121)": {"HSE06": 1.06, "r²SCAN+rVV10": 0.57, "rev-vdW-DF2": 0.47}, "on the two limits": "They are lower bounds, since a guest's own compounds with the host's elements may form first, which can raise them by several eV.", "Mo-rich, with V from non-magnetic bcc V and N from N₂ gas": {"HSE06": 0.56, "r²SCAN+rVV10": 0.24, "rev-vdW-DF2": 0.2}, "Te-rich, with V from non-magnetic bcc V and N from N₂ gas": {"HSE06": 0.06, "r²SCAN+rVV10": -0.09, "rev-vdW-DF2": -0.07}}, "energy_to_part_it_into_its_two_neutral_defects_eV": {"HSE06": 0.23, "r²SCAN+rVV10": 0.3, "rev-vdW-DF2": 0.35}, "charge_with_the_Fermi_level_at_mid_gap": {"HSE06": "-1", "screened hybrid": "0 or -1", "r²SCAN+rVV10": "0 or -1", "rev-vdW-DF2": "0 or -1"}, "charges_stable_within_the_gap": {"HSE06": [0, -1, -2], "screened hybrid": [0, -1, -2]}, "charge_transition_levels": [{"transition": "(0/-1)", "from_the_vacuum_eV": {"HSE06": -4.53, "screened hybrid": -4.51, "r²SCAN+rVV10": -4.48, "rev-vdW-DF2": -4.46, "r²SCAN+rVV10 with spin–orbit coupling": -4.45}, "above_the_valence_band_eV": {"HSE06": 0.68, "screened hybrid": 0.89, "r²SCAN+rVV10": 0.6, "rev-vdW-DF2": 0.62, "r²SCAN+rVV10 with spin–orbit coupling": 0.49}, "below_the_conduction_band_eV": {"HSE06": 0.89, "screened hybrid": 1.01, "r²SCAN+rVV10": 0.58, "rev-vdW-DF2": 0.49, "r²SCAN+rVV10 with spin–orbit coupling": 0.55}}, {"transition": "(-1/-2)", "from_the_vacuum_eV": {"HSE06": -3.73, "screened hybrid": -3.7, "r²SCAN+rVV10": -3.74, "rev-vdW-DF2": -3.79, "r²SCAN+rVV10 with spin–orbit coupling": -3.72}, "above_the_valence_band_eV": {"HSE06": 1.48, "screened hybrid": 1.7, "r²SCAN+rVV10": 1.33, "rev-vdW-DF2": 1.29, "r²SCAN+rVV10 with spin–orbit coupling": 1.22}, "below_the_conduction_band_eV": {"HSE06": 0.09, "screened hybrid": 0.2, "r²SCAN+rVV10": -0.16, "rev-vdW-DF2": -0.18, "r²SCAN+rVV10 with spin–orbit coupling": -0.19}, "notes_on_the_results": {"caution": ["In HSE06 and the screened hybrid the perfect sheet's own level for trapped electrons is deeper than this one or within 0.2 eV of it, so in this step the defect holds them little better, if at all."]}}], "agreement_of_the_methods": "HSE06, r²SCAN+rVV10 and rev-vdW-DF2 agree on the sign of the formation energy from the elements, and span 0.59 eV, or 56% of the largest. HSE06, screened hybrid, r²SCAN+rVV10 and rev-vdW-DF2 agree on its charge at mid-gap, though a level lies close to there. From the vacuum, the 4 functionals' (0/-1) levels span 0.07 eV, or 4% of HSE06's gap. From the vacuum, the 4 functionals' (-1/-2) levels span 0.09 eV, or 6% of HSE06's gap.", "states": [{"charge": 0, "method": "HSE06", "net_spin_μB": 0, "structure": "One V lies 0.31 Å sideways from a site of Mo, with 1 N at 1.84 Å, 5 Te at 2.74 Å and 4 Mo at 3.06 (×2), 3.56 and 3.58 Å. One N lies 1.07 Å inwards from a site of Te, with 1 V at 1.84 Å and 2 Mo at 1.98 Å. The two sites are 2.71 Å apart. Of the host's atoms, these have drawn together: Mo–Mo from 3.51 to 3.12 Å. The V and the N are 1.85 Å apart.", "largest_moments_μB": ["V 0.74", "Mo -0.44", "Mo -0.41", "Mo 0.08", "Mo 0.08", "Mo 0.08", "Mo 0.08"], "Bader_charges_e": ["V +1.28", "N -1.27"], "one_electron_levels_in_the_gap_eV": {"HSE06": ["0.84: up, empty, 55% on Mo, 31% on Te, 8% on V, 6% on N", "0.62: down, empty, 50% on Mo, 33% on Te, 9% on N, 8% on V"], "r²SCAN+rVV10 with spin–orbit coupling": ["0.30 (×2): empty"]}, "nearest_atoms": ["V 0.00 -0.85 -0.11", "N 0.00 0.85 0.62", "Mo 1.55 1.79 -0.16", "Mo -1.56 1.79 -0.16", "Te 1.69 -2.06 1.65", "Te -1.69 -2.06 1.65", "Te 1.74 -2.15 -1.78", "Te -1.74 -2.15 -1.78", "Te 0.00 0.90 -2.23", "Te 3.38 0.89 1.70", "Te -3.38 0.89 1.70", "Te -1.71 3.81 1.68", "Te 1.71 3.82 1.68", "Mo -1.78 -4.22 -0.02", "Mo 1.78 -4.23 -0.02", "Mo -3.56 -1.12 -0.06", "Mo 3.56 -1.13 -0.05", "Mo 0.00 4.94 -0.07"], "next_states_found": [{"higher_by_eV": {"HSE06": 0.08}, "net_spin_μB": 2, "structure": "One V lies 0.35 Å sideways from a site of Mo, with 1 N at 1.85 Å, 5 Te at 2.71, 2.74 (×2) and 2.75 (×2) Å and 4 Mo at 3.02 (×2) and 3.56 (×2) Å. One N lies 1.02 Å inwards from a site of Te, with 1 V at 1.85 Å and 2 Mo at 1.98 Å. The two sites are 2.71 Å apart. Of the host's atoms, these have drawn together: Mo–Mo from 3.51 to 3.09 Å. The V and the N are 1.86 Å apart."}]}, {"charge": -1, "method": "HSE06", "net_spin_μB": 1, "structure": "One V lies 0.35 Å sideways from a site of Mo, with 1 N at 1.80 Å, 5 Te at 2.71, 2.73 (×2) and 2.76 (×2) Å and 4 Mo at 3.03 (×2) and 3.56 (×2) Å. One N lies 1.04 Å inwards from a site of Te, with 1 V at 1.80 Å and 2 Mo at 2.02 Å. The two sites are 2.71 Å apart. Of the host's atoms, these have drawn together: Mo–Mo from 3.51 to 3.16 Å. The V and the N are 1.80 Å apart.", "largest_moments_μB": ["V -0.72", "Mo 0.48", "Mo 0.48", "Mo 0.20", "Mo 0.20", "N 0.16", "Te 0.12"], "Bader_charges_e": ["V +1.30", "N -1.27"], "one_electron_levels_in_the_gap_eV": {"HSE06": ["0.24: up, filled, 53% on Mo, 33% on Te, 8% on N, 7% on V", "1.44: up, empty, 77% on Mo, 20% on Te", "0.07: down, filled, 57% on Mo, 27% on Te, 13% on V", "1.03: down, empty, 58% on Mo, 32% on Te, 6% on N, 5% on V"], "r²SCAN+rVV10 with spin–orbit coupling": ["0.09: filled", "0.19: filled", "0.52: empty"]}, "charge_correction_eV": 0.66, "nearest_atoms": ["V 0.00 -0.82 -0.10", "N 0.00 0.82 0.65", "Mo -1.58 1.77 -0.17", "Mo 1.58 1.77 -0.17", "Te 1.68 -2.08 1.65", "Te -1.68 -2.08 1.65", "Te 1.72 -2.16 -1.78", "Te -1.72 -2.16 -1.78", "Te 0.00 0.86 -2.23", "Te 3.38 0.88 1.71", "Te -3.38 0.88 1.71", "Te -1.70 3.78 1.68", "Te 1.70 3.78 1.68", "Mo 3.55 -1.13 -0.06", "Mo -3.54 -1.13 -0.06", "Mo 1.79 -4.25 -0.02", "Mo -1.79 -4.25 -0.02", "Mo 0.00 4.91 -0.08"], "next_states_found": [{"higher_by_eV": {"HSE06": 0.43}, "net_spin_μB": 3, "structure": "One V lies 0.36 Å sideways from a site of Mo, with 1 N at 1.86 Å, 5 Te at 2.71 and 2.75 (×4) Å and 4 Mo at 3.02 (×2) and 3.58 (×2) Å. One N lies 1.02 Å inwards from a site of Te, with 1 V at 1.86 Å and 2 Mo at 1.98 Å. The two sites are 2.71 Å apart. Of the host's atoms, these have drawn together: Mo–Mo from 3.51 to 3.09 Å. The V and the N are 1.86 Å apart."}]}, {"charge": -2, "method": "HSE06", "net_spin_μB": 0, "structure": "One V lies 0.39 Å sideways from a site of Mo, with 1 N at 1.82 Å, 5 Te at 2.70 and 2.74 (×4) Å and 4 Mo at 3.00 (×2) and 3.56 (×2) Å. One N lies 1.01 Å inwards from a site of Te, with 1 V at 1.82 Å and 2 Mo at 2.00 Å. The two sites are 2.71 Å apart. Of the host's atoms, these have drawn together: Mo–Mo from 3.51 to 3.12 Å. The V and the N are 1.82 Å apart.", "largest_moments_μB": ["Mo -0.62", "Mo 0.62", "V -0.50", "Mo 0.28", "Mo 0.22", "Mo -0.11", "Mo -0.09"], "Bader_charges_e": ["V +1.31", "N -1.28"], "one_electron_levels_in_the_gap_eV": {"HSE06": ["0.11: up, filled, 69% on Mo, 24% on Te, 6% on V", "0.20: up, filled, 60% on Mo, 31% on Te, 7% on V", "0.41: up, filled, 55% on Mo, 33% on Te, 7% on N, 5% on V", "0.12: down, filled, 58% on Mo, 28% on Te, 11% on V", "0.39: down, filled, 55% on Mo, 33% on Te, 6% on N, 6% on V"], "r²SCAN+rVV10 with spin–orbit coupling": ["0.14 (×2): filled", "0.39 (×2): filled"]}, "charge_correction_eV": 2.63, "nearest_atoms": ["V 0.00 -0.82 -0.11", "N 0.00 0.82 0.68", "Mo -1.56 1.75 -0.17", "Mo 1.56 1.75 -0.17", "Te 1.65 -2.11 1.64", "Te -1.65 -2.11 1.64", "Te 1.70 -2.20 -1.77", "Te -1.70 -2.20 -1.77", "Te 0.00 0.84 -2.24", "Te -3.37 0.85 1.69", "Te 3.37 0.85 1.69", "Te -1.70 3.75 1.68", "Te 1.70 3.75 1.68", "Mo 3.54 -1.18 -0.06", "Mo -3.54 -1.18 -0.06", "Mo 1.80 -4.31 -0.02", "Mo -1.80 -4.31 -0.02", "Mo 0.00 4.88 -0.08"], "next_states_found": [{"higher_by_eV": {"HSE06": 0.22}, "net_spin_μB": 2, "structure": "One V lies 0.40 Å sideways from a site of Mo, with 1 N at 1.79 Å, 5 Te at 2.69, 2.74 (×2) and 2.77 (×2) Å and 4 Mo at 2.99 (×2) and 3.56 (×2) Å. One N lies 1.01 Å inwards from a site of Te, with 1 V at 1.79 Å and 2 Mo at 2.02 Å. The two sites are 2.71 Å apart. Of the host's atoms, these have drawn together: Mo–Mo from 3.51 to 3.16 Å. The V and the N are 1.79 Å apart."}]}], "lowest_neutral_shapes_of_the_search": [{"method": "r²SCAN+rVV10, roughly, in the small cell", "above_the_lowest_eV": 0.0, "net_spin_μB": 0, "structure": "One V lies 0.25 Å sideways from a site of Mo, with 1 N at 1.85 Å, 5 Te at 2.74 (×4) and 2.77 Å and 4 Mo at 3.13 (×2) and 3.59 (×2) Å. One N lies 1.08 Å inwards and 0.08 Å sideways from a site of Te, with 1 V at 1.85 Å and 2 Mo at 2.01 Å. The two sites are 2.71 Å apart. Of the host's atoms, these have drawn together: Mo–Mo from 3.54 to 3.16 Å. The V and the N are 1.86 Å apart."}, {"method": "r²SCAN+rVV10, roughly, in the small cell", "above_the_lowest_eV": 1.92, "net_spin_μB": 2, "structure": "One Te lies 0.81 Å inwards and 0.74 Å sideways from a site of Te, with 1 N at 2.15 Å, 2 Mo at 2.85 and 2.92 Å, 1 V at 2.86 Å and 2 Te at 3.27 and 3.29 Å. One Mo lies 0.09 Å from the sheet's middle plane, in a hollow, with 2 Mo at 2.67 Å and 7 Te at 2.70 (×2), 2.73, 2.75, 2.90, 2.92 and 2.97 Å. One V lies 0.06 Å along the normal and 0.24 Å sideways from a site of Mo, with 1 N at 1.84 Å, 5 Te at 2.63 (×2), 2.69, 2.76 and 2.86 Å and 4 Mo at 3.40, 3.45, 3.47 and 3.56 Å. One N lies 1.24 Å inwards and 0.75 Å sideways from a site of Te, with 1 V at 1.84 Å, 1 Mo at 1.91 Å and 1 Te at 2.15 Å. A site of Mo is empty, and around it Te–Te is 3.62, 3.66, 3.80 and 4.08 Å, against 3.54 and 3.59 Å in the perfect sheet. The V and the N are 1.83 Å apart."}, {"method": "r²SCAN+rVV10, roughly, in the small cell", "above_the_lowest_eV": 2.38, "net_spin_μB": 2, "structure": "One V lies 0.05 Å from the sheet's middle plane, in a hollow, with 2 Mo at 2.55 and 2.59 Å and 6 Te at 2.63 (×4) and 2.88 (×2) Å. One N lies 1.07 Å inwards and 0.32 Å sideways from a site of Te, with 2 Mo at 1.77 and 1.99 Å. A site of Mo is empty, and around it Te–Te is 3.60, 3.62 (×2), 3.69, 3.80 and 3.85 Å, against 3.54 and 3.59 Å in the perfect sheet. The two sites are 2.71 Å apart. Of the host's atoms, these have drawn together: Mo–Mo from 3.54 to 3.09 Å. The V and the N are 4.02 Å apart."}], "run_times": ["r²SCAN+rVV10 single point in our DFT code (36 atoms): 14 s on 4 vCPUs (AMD EPYC).", "r²SCAN+rVV10 rough relaxations of the search, up to eight in turn, in our DFT code, 17 runs (36 atoms): 239 to 2,426 s each on 4 vCPUs (AMD EPYC 9755).", "relaxations with a learned potential, and not DFT (36 atoms): 3 s on one shared H100.", "r²SCAN+rVV10 single point in our DFT code, 5 runs (108 atoms): 46 to 342 s each on 16 vCPUs (AMD EPYC, AMD EPYC 9755).", "r²SCAN+rVV10 relaxation in our DFT code, 13 runs (108 atoms): 204 to 1,151 s each on 16 vCPUs (AMD EPYC 9755, Intel Xeon 6975P-C).", "HSE06 single point in our DFT code (108 atoms): 408 s on 16 vCPUs (AMD EPYC).", "HSE06 relaxation in our DFT code, 8 runs (108 atoms): 21 to 130 s each on one H100.", "HSE06 search for a lower electronic state in our DFT code, 3 runs (108 atoms): 146 to 189 s each on one H100.", "r²SCAN+rVV10 search for a lower electronic state in our DFT code, in which at least one calculation stopped for want of memory, 2 runs (108 atoms): 613 to 690 s each on 16 vCPUs (AMD EPYC 9755).", "r²SCAN+rVV10 search for a lower electronic state in our DFT code, 2 runs (108 atoms): 35 to 40 s each on one H100.", "screened hybrid single point in our DFT code (108 atoms): 43 s on one H200.", "screened hybrid single point with a search for a lower electronic state in our DFT code, 3 runs (108 atoms): 206 to 253 s each on one H100.", "rev-vdW-DF2 single point in our DFT code (108 atoms): 52 s on 16 vCPUs (AMD EPYC).", "rev-vdW-DF2 relaxation with a search for a lower electronic state in our DFT code, 3 runs (108 atoms): 216 to 824 s each on 16 vCPUs (AMD EPYC 9755).", "r²SCAN+rVV10 spin–orbit single point in our DFT code (108 atoms): 17 s on one H100.", "r²SCAN+rVV10 spin–orbit single point with a search for a lower electronic state in our DFT code, 3 runs (108 atoms): 32 to 79 s each on one H100.", "r²SCAN+rVV10 search for a lower electronic state in our DFT code (108 atoms): 1,497 s on 16 vCPUs (AMD EPYC 9755)."]}